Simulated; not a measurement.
{"series": "A metal's adatom takes a ligand from the terrace and desorbs (the metal and its face: Re on Re(0001); the element that it takes: Cl; the atoms of that element that it already has: 3; its other ligands, which are O atoms: 0)", "what_changes": "the atoms of that element on the cell's terrace", "about": "These values are gathered from the members' own records, and the series may have further members that aren't given here. A pair of members is compared in the methods that have both. The methods disagree on it if two put it in opposite orders, each by more than any stated margin, and it's otherwise too close to tell if one is within that margin. Signs are counted likewise. A percentage is null where the mean size is within the margin. Agreement between methods doesn't show that they're right.", "quantities": [{"quantity": "the barrier to the ligand's uptake, from the lowest earlier minimum, in eV", "methods_and_checks": ["Plane-wave PAW DFT on slabs in the DFT code, with no zero-point terms. A learned potential proposed the structures, r²SCAN+rVV10 converged them, and any other method is a single point on those. This sort of step hasn't been checked against measurements. In a related check of 14 measured bonds of H, O, Cl and I atoms to metals, r²SCAN+rVV10 overbound by a mean 12% (28% in the four with a halogen), where RPBE erred by 5%. RPBE has no dispersion term, so can put a state that dispersion binds, as it does a large adsorbed molecule, far too high. The methods' agreement is therefore also counted without it. Each member's path starts from just one arrangement. So a difference of several tenths of an eV, or as much as a barrier itself, may only reflect the side from which the ligand comes, or a missed path."], "members": [{"member": "1", "note": "Its own record lists a doubt. It counts from a form of the surface 0.11 eV below the prepared one. The barrier counts from before a move of 3.0 Å to the path's start, whose own saddle wasn't located. ", "r²SCAN+rVV10": 0.92, "rev-vdW-DF2": 0.71, "RPBE": 0.74}, {"member": "4", "note": "Its own record lists a doubt. Its path ends 0.15 eV above the lowest adsorbed product found.", "r²SCAN+rVV10": 0.61, "rev-vdW-DF2": 0.54, "RPBE": 0.58}, {"member": "6", "note": "Its own record lists a doubt. It counts from a form of the surface 0.57 eV below the prepared one.", "r²SCAN+rVV10": 0.64, "rev-vdW-DF2": 0.5, "RPBE": 0.43}], "agreement": {"margin": 0.03, "all methods but RPBE": {"on_each_member's_sign": {"agree": 3, "disagree": 0}, "on_each_pair's_order": {"agree": 2, "disagree": 0, "too_close_to_tell": 1}}, "all methods": {"on_each_member's_sign": {"agree": 3, "disagree": 0}, "on_each_pair's_order": {"agree": 2, "disagree": 0, "too_close_to_tell": 1}}, "rev-vdW-DF2 against r²SCAN+rVV10": {"on_each_member's_sign": {"agree": 3, "disagree": 0}, "on_each_pair's_order": {"agree": 2, "disagree": 0, "too_close_to_tell": 1}, "mean_difference": -0.14, "mean_absolute_difference_as_percent_of_the_mean_size": 19.4, "mean_absolute_difference_in_changes_between_members_as_percent_of_their_mean_size": 45.2}, "RPBE against r²SCAN+rVV10": {"on_each_member's_sign": {"agree": 3, "disagree": 0}, "on_each_pair's_order": {"agree": 2, "disagree": 0, "too_close_to_tell": 1}, "mean_difference": -0.14, "mean_absolute_difference_as_percent_of_the_mean_size": 19.4, "mean_absolute_difference_in_changes_between_members_as_percent_of_their_mean_size": 58.1}}}, {"quantity": "the reaction energy of the ligand's uptake, to the lowest adsorbed product found, in eV", "methods_and_checks": ["Plane-wave PAW DFT on slabs in the DFT code, with no zero-point terms. A learned potential proposed the structures, r²SCAN+rVV10 converged them, and any other method is a single point on those. This sort of step hasn't been checked against measurements. In a related check of 14 measured bonds of H, O, Cl and I atoms to metals, r²SCAN+rVV10 overbound by a mean 12% (28% in the four with a halogen), where RPBE erred by 5%. RPBE has no dispersion term, so can put a state that dispersion binds, as it does a large adsorbed molecule, far too high. The methods' agreement is therefore also counted without it."], "members": [{"member": "1", "note": "Its own record lists a doubt. It counts from a form of the surface 0.11 eV below the prepared one.", "r²SCAN+rVV10": 0.7, "rev-vdW-DF2": 0.55, "RPBE": 0.66}, {"member": "4", "note": "Its own record lists a doubt.", "r²SCAN+rVV10": 0.3, "rev-vdW-DF2": 0.28, "RPBE": 0.45}, {"member": "6", "note": "Its own record lists a doubt. It counts from a form of the surface 0.57 eV below the prepared one.", "r²SCAN+rVV10": 0.11, "rev-vdW-DF2": 0.07, "RPBE": 0.05}], "agreement": {"margin": 0.03, "all methods but RPBE": {"on_each_member's_sign": {"agree": 3, "disagree": 0}, "on_each_pair's_order": {"agree": 3, "disagree": 0}}, "all methods": {"on_each_member's_sign": {"agree": 3, "disagree": 0}, "on_each_pair's_order": {"agree": 3, "disagree": 0}}, "rev-vdW-DF2 against r²SCAN+rVV10": {"on_each_member's_sign": {"agree": 3, "disagree": 0}, "on_each_pair's_order": {"agree": 3, "disagree": 0}, "mean_difference": -0.07, "mean_absolute_difference_as_percent_of_the_mean_size": 18.9, "mean_absolute_difference_in_changes_between_members_as_percent_of_their_mean_size": 22.0}, "RPBE against r²SCAN+rVV10": {"on_each_member's_sign": {"agree": 3, "disagree": 0}, "on_each_pair's_order": {"agree": 3, "disagree": 0}, "mean_difference": 0.0167, "mean_absolute_difference_as_percent_of_the_mean_size": 22.5, "mean_absolute_difference_in_changes_between_members_as_percent_of_their_mean_size": 35.6}}}, {"quantity": "the desorption energy of the lowest adsorbed product found, in eV", "methods_and_checks": ["Plane-wave PAW DFT on slabs in the DFT code, with no zero-point terms. A learned potential proposed the structures, r²SCAN+rVV10 converged them, and any other method is a single point on those. This sort of step hasn't been checked against measurements. In a related check of 14 measured bonds of H, O, Cl and I atoms to metals, r²SCAN+rVV10 overbound by a mean 12% (28% in the four with a halogen), where RPBE erred by 5%. RPBE has no dispersion term, so can put a state that dispersion binds, as it does a large adsorbed molecule, far too high. The methods' agreement is therefore also counted without it."], "members": [{"member": "1", "note": "Its own record lists a doubt.", "r²SCAN+rVV10": 5.46, "rev-vdW-DF2": 5.18, "RPBE": 3.01}, {"member": "4", "note": "Its own record lists a doubt.", "r²SCAN+rVV10": 5.36, "rev-vdW-DF2": 5.2, "RPBE": 2.88}, {"member": "6", "note": "Its own record lists a doubt.", "r²SCAN+rVV10": 5.1, "rev-vdW-DF2": 4.84, "RPBE": 2.6}], "agreement": {"margin": 0.03, "all methods but RPBE": {"on_each_member's_sign": {"agree": 3, "disagree": 0}, "on_each_pair's_order": {"agree": 2, "disagree": 0, "too_close_to_tell": 1}}, "all methods": {"on_each_member's_sign": {"agree": 3, "disagree": 0}, "on_each_pair's_order": {"agree": 2, "disagree": 0, "too_close_to_tell": 1}}, "rev-vdW-DF2 against r²SCAN+rVV10": {"on_each_member's_sign": {"agree": 3, "disagree": 0}, "on_each_pair's_order": {"agree": 2, "disagree": 0, "too_close_to_tell": 1}, "mean_difference": -0.233, "mean_absolute_difference_as_percent_of_the_mean_size": 4.4, "mean_absolute_difference_in_changes_between_members_as_percent_of_their_mean_size": 33.3}, "RPBE against r²SCAN+rVV10": {"on_each_member's_sign": {"agree": 3, "disagree": 0}, "on_each_pair's_order": {"agree": 3, "disagree": 0}, "mean_difference": -2.48, "mean_absolute_difference_as_percent_of_the_mean_size": 46.7, "mean_absolute_difference_in_changes_between_members_as_percent_of_their_mean_size": 13.9}}}, {"quantity": "the reaction energy, to the product in the gas, in eV", "methods_and_checks": ["Plane-wave PAW DFT on slabs in the DFT code, with no zero-point terms. A learned potential proposed the structures, r²SCAN+rVV10 converged them, and any other method is a single point on those. This sort of step hasn't been checked against measurements. In a related check of 14 measured bonds of H, O, Cl and I atoms to metals, r²SCAN+rVV10 overbound by a mean 12% (28% in the four with a halogen), where RPBE erred by 5%. RPBE has no dispersion term, so can put a state that dispersion binds, as it does a large adsorbed molecule, far too high. The methods' agreement is therefore also counted without it."], "members": [{"member": "1", "note": "Its own record lists a doubt. It counts from a form of the surface 0.11 eV below the prepared one.", "r²SCAN+rVV10": 6.16, "rev-vdW-DF2": 5.74, "RPBE": 3.67}, {"member": "4", "note": "Its own record lists a doubt.", "r²SCAN+rVV10": 5.66, "rev-vdW-DF2": 5.49, "RPBE": 3.33}, {"member": "6", "note": "Its own record lists a doubt. It counts from a form of the surface 0.57 eV below the prepared one.", "r²SCAN+rVV10": 5.21, "rev-vdW-DF2": 4.91, "RPBE": 2.65}], "agreement": {"margin": 0.03, "all methods but RPBE": {"on_each_member's_sign": {"agree": 3, "disagree": 0}, "on_each_pair's_order": {"agree": 3, "disagree": 0}}, "all methods": {"on_each_member's_sign": {"agree": 3, "disagree": 0}, "on_each_pair's_order": {"agree": 3, "disagree": 0}}, "rev-vdW-DF2 against r²SCAN+rVV10": {"on_each_member's_sign": {"agree": 3, "disagree": 0}, "on_each_pair's_order": {"agree": 3, "disagree": 0}, "mean_difference": -0.297, "mean_absolute_difference_as_percent_of_the_mean_size": 5.2, "mean_absolute_difference_in_changes_between_members_as_percent_of_their_mean_size": 26.3}, "RPBE against r²SCAN+rVV10": {"on_each_member's_sign": {"agree": 3, "disagree": 0}, "on_each_pair's_order": {"agree": 3, "disagree": 0}, "mean_difference": -2.46, "mean_absolute_difference_as_percent_of_the_mean_size": 43.3, "mean_absolute_difference_in_changes_between_members_as_percent_of_their_mean_size": 24.2}}}]}